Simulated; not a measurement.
{"formula": "SrLaPt2", "space_group": "Amm2", "property": "orbital make-up of the electronic states", "method": {"name": "r²SCAN, with Löwdin's projections of the states", "program": "our DFT code", "known_error": "In our tests on 61 crystals, our DFT code and VASP agreed within 0.05 eV on a centre and 1 point on a share nine times in ten, but another choice of orbitals often changes a share by 10 to 60% of itself, and typically moves a centre by 0.1 eV, or by 0.3 for an early metal's d and 0.7 for a metal's p."}, "notes": ["Our DFT code projects the states on free atoms' orbitals, made orthogonal by Löwdin's method, and our own script averages over energy, so counts and shares are approximate.", "A shell's centre is the mean energy of the middle 80% of its filled states, over all its element's atoms, and its marks are the means around their 10% and 90% points. Its count includes its share of the bonds, so a formally empty shell has one too.", "Energies are from the Fermi level, and states are counted down to −12 eV, or −17 for La 5d. A shell may have gaps between its marks, so its centre is a mean and needn't be a level. Weight in a distant band can pull a mark far out, and the centre too.", "Densities of states are of both spins, and are converged to about 5%, except beside narrow peaks and in dips. Those at the Fermi level are averaged over about 0.1 eV, so beside a steep edge they take in its tail.", "The rest of the states lies in shells that aren't named, such as most elements' outer s, or in no orbital, as between the atoms. Most metals' empty p shells aren't projected on, so their neighbours' counts and shares take in part of that weight.", "The empty d shell of Sr is projected on for the shares, and not for the counts.", "The d shells of Sr and La are wide enough to take in part of the neighbours' states, so their weight in the filled states and at the Fermi level can be too high.", "The f shell of La is empty in the free atom, so its count is mixed in from other states, and its weight in the filled states and at the Fermi level depends much on the projection.", "These states are calculated without spin–orbit coupling, which would split Pt 5d."], "values": {"filled_shells": {"La 5d": {"electrons_per_atom": 2.1, "centre_eV": -2.87, "lower_mark_eV": -4.6, "upper_mark_eV": -0.4}, "La 4f": {"electrons_per_atom": 0.2, "centre_eV": -2.5, "lower_mark_eV": -4.1, "upper_mark_eV": -0.6}, "Pt 5d": {"electrons_per_atom": 9.2, "centre_eV": -3.07, "lower_mark_eV": -4.1, "upper_mark_eV": -2.0}}, "states_at_the_fermi_level_per_eV_per_atom": 0.54, "mean_states_per_eV_per_atom_in_ranges_from_the_fermi_level": {"−1.5 to 0 eV": 0.22, "−0.3 to 0 eV": 0.4, "0 to 0.3 eV": 0.68, "0 to 1.5 eV": 0.81}, "shares_at_the_fermi_level_percent": {"La 5d": 39, "Sr 4d": 21, "Pt 5d": 10, "La 4f": 3, "the rest": 27}, "states_at_the_fermi_level_per_eV_per_atom_of_its_element": {"Sr 4d": 0.45, "La 5d": 0.83, "La 4f": 0.075, "Pt 5d": 0.11}}, "structure": {"cell": {"a": 4.503, "b": 4.063, "c": 11.231}, "sites": [["Sr", "2a", 0, 0, 0], ["La", "2b", 0.5, 0, 0.2744], ["Pt", "2a", 0, 0, 0.7246], ["Pt", "2b", 0.5, 0, 0.5597]], "relaxed_in": "r²SCAN", "starting_structure": "a calculated one from the Alexandria database"}, "ground_state": {"method": "r²SCAN", "program": "our DFT code", "energy_above_hull_meV_per_atom": 34, "magnetic_order": "none"}, "notes_on_the_results": {"notes": ["Within 1.5 eV of the Fermi level the density of states, per eV and atom and averaged over about 0.1 eV, is highest (1.17) at +1.45 eV. Within 1.5 eV of the Fermi level it is lowest (0.018) at −1.15 eV.", "The remaining notes are on the crystal's structure and ground state.", "The crystal lies 34 meV per atom above another structure of this formula, one built by analogy with a form of SrLaGa₂, in space group P2_1/m."]}, "run_times": {"this_property": ["Our DFT code, r²SCAN single point with density of states, 2 runs (4 atoms, 648 k-points, 4,335-point k-mesh for the density of states): 24 to 30 s each on 16 vCPUs (AMD EPYC).", "Of these, the runs added for the analysis of the shells (methods run: r²SCAN) used 6.4 vCPU-minutes.", "Of these, the runs added for the analysis of the Fermi level (methods run: r²SCAN) used 8.0 vCPU-minutes.", "A calculation may also rest on runs that weren't added for it."]}}